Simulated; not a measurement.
{"formula": "Li3NpSn2S6", "space_group": "C2/m", "property": "relaxed structure and formation energy", "method": {"name": "r²SCAN", "program": "dft", "known_error": "On compounds of Pa to Cm in our tests, with or without rVV10, it missed over 50 measured formation enthalpies by 0.07 to 0.08 eV per atom and 147 volumes by 2.2% on average."}, "notes": ["A learned potential took the relaxation's first steps, and DFT finished it. No distortion of lower symmetry was looked for, except any that an order of spins or orbitals brings, so the crystal may be unstable against one.", "The values with spin–orbit coupling rest on a further run, with no atom moved and the spins started along c. All the others leave it out. With Pa to Cm we haven't tested the coupling's effect on the formation energy against measurement, and it can differ much between functionals and between programs.", "The hull is built from a list of measured and predicted phases of these elements, in the same method. Most of those were relaxed by a learned potential and then loosely by DFT, which in a few left the potential's cell as it was.", "In our tests the cohesive energies of Th to Cm missed by up to 1 eV per atom.", "The states at the Fermi level are averaged over about 0.1 eV.", "A label such as Li1 counts that element's sites, in the structure's order.", "The formation energy is relative to bcc Li, α-Np, grey Sn and orthorhombic S₈.", "Our list of phases has no other structure of this formula, so none was compared.", "A partly filled 5f shell has several states in r²SCAN, and a calculation can end in one that is up to 0.1 eV per atom above the lowest, with another gap and another ranking of the magnetic orders.", "The moments on neptunium are the spins alone, without the orbital moment, which opposes the spin and is usually as large or larger. The real moments on neptunium, and their order, may be quite different, or they may vanish.", "Neptunium has no stable isotope, so this crystal is radioactive.", "r²SCAN can give a metal moments that are too large, or that the real one lacks, and can choose the wrong order."], "caution": "Some of these results are doubtful; see the notes after them.", "structure": {"cell": {"a": 6.884, "b": 11.843, "c": 6.541, "beta": 110.77}, "sites": [["Li", "2a", 0, 0, 0], ["Li", "4g", 0, 0.3281, 0], ["Np", "2d", 0, 0.5, 0.5], ["Sn", "4h", 0, 0.1656, 0.5], ["S", "4i", 0.2637, 0, 0.7509], ["S", "8j", 0.2466, 0.3385, 0.7535]], "relaxed_in": "r²SCAN", "before_relaxation": {"source": "a calculated one from the Alexandria database", "space_group": "C2/m", "cell": {"a": 6.951, "b": 12.238, "c": 6.46, "beta": 110.08}, "sites": [["Li", "2a", 0, 0, 0], ["Li", "4g", 0, 0.3525, 0], ["Np", "2d", 0, 0.5, 0.5], ["Sn", "4h", 0, 0.1702, 0.5], ["S", "4i", 0.2649, 0, 0.7424], ["S", "8j", 0.2331, 0.3471, 0.7523]]}}, "values": {"formation_energy_eV_per_atom": -1.178, "energy_above_hull_meV_per_atom": 74, "cohesive_energy_eV_per_atom": 3.96, "band_gap_eV": 0.0, "states_at_fermi_level_per_eV_per_atom": 0.31, "unenhanced_sommerfeld_coefficient_mJ_per_K2_per_mol_of_atoms": 0.74, "density_g_per_cm3": 4.58, "volume_Å3_per_atom": 20.78, "magnetic_order": "antiferromagnetic", "kind_of_order_is_decided_in_this_method": false, "net_moment_μB_per_formula_unit": 0.0, "formation_energy_with_spin_orbit_eV_per_atom": -1.172, "band_gap_with_spin_orbit_eV": 0.0, "states_at_fermi_level_with_spin_orbit_per_eV_per_atom": 0.32, "dimensions_of_bonding": 3, "is_polar": false, "nearest_neighbours_Å": {"Np–S": 2.69, "Li–S": 2.7, "Sn–S": 2.78}, "neighbours": {"Li1": "6 S (4 at 2.70 and 2 at 2.84 Å) [LiS₆ octahedron, angles 86 to 94°]", "Li2": "6 S (2 at 2.73 and 4 at 2.75 Å) [LiS₆ octahedron, angles 85 to 95°]", "Np": "6 S (2 at 2.69 and 4 at 2.70 Å) [NpS₆ octahedron]", "Sn": "6 S (2 at 2.78 and 4 at 2.80 Å) [SnS₆ octahedron, angles 86 to 93°]", "S1": "1 Np at 2.69 Å, 3 Li (2 at 2.75 and 1 at 2.84 Å) and 2 Sn at 2.78 Å", "S2": "1 Np at 2.70 Å, 3 Li (1 at 2.70, 1 at 2.73 and 1 at 2.75 Å) and 2 Sn at 2.80 Å"}, "shortest_distances_of_other_pairs_Å": {"Li–Sn": 3.8, "Li–Np": 3.82, "Li–Li": 3.89, "Sn–Sn": 3.92, "Np–Sn": 3.96}, "lowest_mixture_of_other_formulas": [{"formula": "Li4SnS4", "space_group": "Pnma", "share_of_atoms": 0.375, "formation_energy_eV_per_atom": -1.209, "structure_is_from": "the Materials Project"}, {"formula": "Li2SnS3", "space_group": "Cc", "share_of_atoms": 0.25, "formation_energy_eV_per_atom": -1.052, "structure_is_by_analogy": true}, {"formula": "Np2S3", "space_group": "Pnma", "share_of_atoms": 0.208, "formation_energy_eV_per_atom": -2.181, "structure_is_from": "the Materials Project"}, {"formula": "SnS", "space_group": "Pnma", "share_of_atoms": 0.167, "formation_energy_eV_per_atom": -0.488, "structure_is_from": "the Materials Project"}], "energy_above_that_mixture_meV_per_atom": 74}, "notes_on_the_results": {"notes": ["Through its 6 S, each Li shares edges with 6 Li, 2 Np and 4 Sn, and corners with 2 Np and 4 Sn. Through its 6 S, Np shares edges with 6 Li and 6 Sn, and corners with 6 Li. Through its 6 S, Sn shares edges with 6 Li, 3 Np and 3 Sn, and corners with 6 Li.", "The Li₂SnS₃ in the mixture lies 8 meV per atom below a measured form, which is in space group C2/c (COD 4002128).", "The magnetic order is undecided, since the lowest states are too close to rank with confidence.", "Its Fermi level lies about 0.4 eV below a gap of about 0.3 eV, with 2 holes between them for every 24 atoms. r²SCAN puts the filled 5f levels of neptunium too high and the empty ones too low, which can close a gap."]}, "run_times": {"relaxation_and_ground_state": ["The learned potential PET-OMat, first guess at the structure, which DFT may not use (12 atoms): 6 s on 4 vCPUs (AMD EPYC).", "r²SCAN single point, 2 runs (12 atoms): 46 s (192 k-points, light settings) and 65 s (36 k-points, spin-polarised) on 4 vCPUs (Intel Xeon).", "r²SCAN single point, 9 runs (spin-polarised): from 18 s (12 atoms, 192 k-points, light settings) to 2.9 min (24 atoms, 96 k-points, light settings) on 16 vCPUs (Intel Xeon), summing to 10 min.", "r²SCAN relaxation (12 atoms, 180 k-points, spin-polarised, 9 steps): 3.3 min on 16 vCPUs (Intel Xeon).", "r²SCAN single point with band energies (24 atoms, 180 k-points, bands at 174 k-points, spin-polarised): 4.1 min on 16 vCPUs (Intel Xeon).", "r²SCAN single point with density of states (24 atoms, 40 k-points, 320-point k-mesh for the density of states, spin-polarised): 99 s on 16 vCPUs (Intel Xeon).", "r²SCAN+SOC single point with density of states (24 atoms, 40 k-points, 320-point k-mesh for the density of states): 19 min on 16 vCPUs (Intel Xeon).", "Together these used 10 vCPU-hours."]}}